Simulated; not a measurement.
{"formula": "LaPtSi2", "space_group": "Cmcm", "property": "surface energy and work function", "of": {"face": "(0 1 0)", "terminations": ["La, with Si at 1.17 Å beneath it as cut", "Pt, with 2 Si at 1.17 Å beneath it as cut"]}, "method": {"name": "r²SCAN on a slab", "program": "dft", "known_error": "In our r²SCAN tests, work functions were 0.2 eV too low on average and up to 0.7 (37 faces of 16 crystals), and five elements' mean surface energies within 21% of measurement; compounds' are untested."}, "notes": ["The surface stress is rough: in our test on one face of a metal, it went from 0.8 to 1.9 N/m with the mesh and the thickness.", "The slab's two sides differ, so its energy and stress are their means, and any pair of numbers is in the order of the terminations.", "The slab is bare and stoichiometric. A learned potential (PET-OMat) chose its cut and starting positions, from which r²SCAN relaxed it, with its middle held. A reconstruction may have been missed, and no other thickness was tried.", "The values leave out spin–orbit coupling."], "values": {"mean_surface_energy_J_per_m2": 1.71, "work_function_eV": [2.13, 4.98], "mean_tensile_surface_stress_averaged_over_directions_N_per_m": 1.9, "outer_atoms_move_out_from_slab_middle_A": [{"La": -0.26}, {"Pt": -0.09}]}, "structure": {"cell": {"a": 4.366, "b": 16.894, "c": 4.272}, "sites": [["La", "4c", 0, 0.1057, 0.25], ["Pt", "4c", 0, 0.3192, 0.25], ["Si", "4c", 0, 0.4636, 0.25], ["Si", "4c", 0, 0.751, 0.25]], "relaxed_in": "r²SCAN", "starting_structure": "a calculated one from the Materials Project", "slab": {"atoms": 16, "thickness_A": 16.9, "surface_cell": {"a": 4.27, "b": 4.37, "gamma": 90.0}}}, "ground_state": {"method": "r²SCAN", "program": "dft", "energy_above_hull_meV_per_atom": 0, "magnetic_order": "none"}, "notes_on_the_results": {"notes": ["The cut breaks 21.5 La–Pt (3.31 Å), 21.5 La–Si (3.23 to 3.28 Å) and 5.4 Pt–Si (2.44 Å) bonds per nm², for the two new faces together.", "Another cut of this face gives 1.59 J/m², as the mean of its two sides."]}, "run_times": {"this_property": ["The learned potential PET-OMat, first guess at the structure, which DFT may not use (8 atoms): 13 s on 4 vCPUs (Intel Xeon).", "The learned potential PET-OMat, screening and relaxations of candidate slabs, 4 runs (at most 112 atoms): from 21 s (1 face) to 2.1 min (13 faces) on 16 vCPUs (AMD EPYC), summing to 3.5 min.", "r²SCAN relaxation in a fixed cell, 4 runs (cell with vacuum): from 21 s (16 atoms, 81 k-points, 5 steps) to 45 s (24 atoms, 45 k-points, 5 steps) on 16 vCPUs (AMD EPYC), summing to 2.1 min.", "r²SCAN single point, 8 runs: from 18 s (8 atoms, 1,352 k-points) to 34 s (32 atoms, 81 k-points, cell with vacuum) on 16 vCPUs (AMD EPYC), summing to 3.4 min.", "Together these used 2.4 vCPU-hours.", "These runs were for 4 cuts of its faces together."]}}